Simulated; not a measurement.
{"formula": "Ni2Zn13", "space_group": "P-1", "property": "plasma frequency and Fermi velocity", "method": {"name": "r²SCAN", "program": "The DFT code and BoltzTraP2 26.3.1", "known_error": "In our tests on 28 metals, its plasma frequencies missed the measured ones by 13% in the median and were mostly too high, most of all in the magnets Fe and FeSn, at 1.7 and 2.6 times the measured."}, "notes": ["BoltzTraP2 interpolated the bands from 11618 irreducible k-points. The sums over the Fermi surface are at 300 K, without spin–orbit coupling. The plasma frequency is Drude's, unscreened. All electrons are taken to have one mean free path λ, which isn't calculated. Correlations that make electrons heavier are left out."], "values": {"plasma_frequency_eV": 5.92, "rms_fermi_velocity_1e5_m_per_s": 8.47, "resistivity_times_mean_free_path_1e-16_ohm_m2": 12.6, "lowest_plasma_frequency_eV": 5.35, "highest_plasma_frequency_eV": 6.57, "resistivity_times_mean_free_path_along_best_axis_1e-16_ohm_m2": 11.0, "resistivity_times_mean_free_path_along_worst_axis_1e-16_ohm_m2": 14.4}, "structure": {"cell": {"a": 4.578, "b": 6.761, "c": 7.106, "alpha": 105.02, "beta": 103.11, "gamma": 91.66}, "sites": [["Ni", "2i", 0.0817, 0.3639, 0.2527], ["Zn", "1a", 0, 0, 0], ["Zn", "2i", 0.1511, 0.7301, 0.485], ["Zn", "2i", 0.1791, 0.6543, 0.1058], ["Zn", "2i", 0.2529, 0.1152, 0.7489], ["Zn", "2i", 0.2967, 0.0686, 0.3768], ["Zn", "2i", 0.383, 0.4455, 0.6369], ["Zn", "2i", 0.4632, 0.7916, 0.8797]], "relaxed_in": "r²SCAN", "starting_structure": "a calculated one from the Alexandria database"}, "ground_state": {"method": "r²SCAN", "program": "dft", "energy_above_hull_meV_per_atom": 64, "magnetic_order": "none"}, "notes_on_the_results": {"notes": ["The plasma frequency is 6.57 eV at 7° from [101], 5.78 at 17° from a and 5.35 at 4° from the normal to the ac plane, with a root mean square of 5.92. On their own k-mesh, these sums have 0.26 states per eV and atom at the Fermi level.", "The resistivity times λ is 11.0 × 10⁻¹⁶ Ω m² at 7° from [101], 12.9 at 26° from [10−1] and 14.4 at 13° from the normal to the ac plane, with a harmonic mean of 12.6."]}, "run_times": {"this_property": ["r²SCAN single point with band energies, 17 runs (15 atoms, 240 k-points): from 28 s (bands at 182 k-points) to 79 s (bands at 1,660 k-points) on 16 vCPUs (AMD EPYC), summing to 15 min.", "BoltzTraP2, band interpolation and Boltzmann transport, 3 runs (15 atoms): from 8 s (6 bands, 182 irreducible k-points) to 26 s (7 bands, 1,444 irreducible k-points) on 4 vCPUs (AMD EPYC), summing to 45 s.", "BoltzTraP2, band interpolation and Boltzmann transport, 2 runs (15 atoms, 7 bands): 43 s (4,082 irreducible k-points) and 7.0 min (11,618 irreducible k-points) on 32 vCPUs (Intel Xeon).", "Together these used 8.2 vCPU-hours."]}}